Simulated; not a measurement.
{"formula": "LaCuAuSi2", "space_group": "I-4m2", "property": "relaxed structure and formation energy", "method": {"name": "r²SCAN", "program": "our DFT code", "known_error": "On alloys and other crystals with few anions or none in our tests, it missed measured formation enthalpies by 0.05 eV per atom and volumes by 1.5% on average. Its competing phases and elements may have used any of our builds. Put on one zero, their energies agreed within 0.13 meV per atom in nine of ten, but about one magnetic run in fifty ended in another state."}, "notes": ["A learned potential took the relaxation's first steps, and DFT finished it. No distortion of lower symmetry was looked for, except any that an order of spins or orbitals brings, so the crystal may be unstable against one.", "The values with spin–orbit coupling rest on a further run, with no atom moved. All the others leave it out. In our tests on six compounds, our DFT code and VASP differed by 0.01 eV per atom on average in the coupling's effect on the formation energy.", "The hull is built from a list of measured and predicted phases of these elements, in the same method. Most of those were relaxed by a learned potential and then loosely by DFT, which in a few left the potential's cell as it was.", "In our tests the cohesive energies of 22 transition metals missed by 0.4 eV per atom on average, and a compound carries its elements' errors in proportion.", "The states at the Fermi level are averaged over about 0.1 eV.", "The formation energy is relative to double hcp La, fcc Cu, fcc Au and diamond Si.", "Our list of phases has no other structure of this formula, so none was compared."], "values": {"formation_energy_eV_per_atom": -0.66, "energy_above_hull_meV_per_atom": 0, "cohesive_energy_eV_per_atom": 4.78, "band_gap_eV": 0.0, "states_at_fermi_level_per_eV_per_atom": 0.26, "unenhanced_sommerfeld_coefficient_mJ_per_K2_per_mol_of_atoms": 0.61, "density_g_per_cm3": 8.26, "volume_Å3_per_atom": 18.33, "magnetic_order": "none", "formation_energy_with_spin_orbit_eV_per_atom": -0.676, "band_gap_with_spin_orbit_eV": 0.0, "states_at_fermi_level_with_spin_orbit_per_eV_per_atom": 0.26, "dimensions_of_bonding": 3, "is_polar": false, "nearest_neighbours_Å": {"Si–Si": 2.4, "Au–Si": 2.51, "Cu–Si": 2.51, "La–Si": 3.23}, "neighbours": {"La": "8 Si at 3.23 Å, 4 Cu at 3.32 Å and 4 Au at 3.32 Å", "Cu": "4 Si at 2.51 Å, 4 Au at 3.00 Å and 4 La at 3.32 Å", "Au": "4 Si at 2.51 Å, 4 Cu at 3.00 Å and 4 La at 3.32 Å", "Si": "1 Si at 2.40 Å, 2 Cu at 2.51 Å, 2 Au at 2.51 Å and 4 La at 3.23 Å"}, "lowest_mixture_of_other_formulas": [{"formula": "LaAu2Si2", "space_group": "I4/mmm", "share_of_atoms": 0.5, "formation_energy_eV_per_atom": -0.693, "structure_is_from": "the Materials Project"}, {"formula": "LaCu2Si2", "space_group": "I4/mmm", "share_of_atoms": 0.5, "formation_energy_eV_per_atom": -0.615, "structure_is_from": "the Materials Project"}], "energy_above_that_mixture_meV_per_atom": -6}, "structure": {"cell": {"a": 4.24, "c": 10.195}, "sites": [["La", "2a", 0, 0, 0], ["Cu", "2c", 0, 0.5, 0.25], ["Au", "2d", 0, 0.5, 0.75], ["Si", "4e", 0, 0, 0.3825]], "relaxed_in": "r²SCAN", "before_relaxation": {"source": "a calculated one from the Open Quantum Materials Database", "space_group": "I-4m2", "cell": {"a": 4.237, "c": 10.282}, "sites": [["La", "2a", 0, 0, 0], ["Cu", "2c", 0, 0.5, 0.25], ["Au", "2d", 0, 0.5, 0.75], ["Si", "4e", 0, 0, 0.3839]]}}, "notes_on_the_results": {"notes": ["The relaxed crystal is itself among the listed phases, one from OQMD.", "No lower state came from starting with parallel spins."]}, "run_times": {"relaxation_and_ground_state": ["The learned potential PET-MAD, first guess at the structure, which DFT may not use (5 atoms): 15 s on 4 vCPUs (AMD EPYC).", "Our DFT code, r²SCAN single point, 5 runs (5 atoms): from 7 s (128 k-points, spin-polarised) to 23 s (972 k-points) on 4 vCPUs (AMD EPYC), summing to 69 s.", "Our DFT code, r²SCAN relaxation (5 atoms, 400 k-points, 4 steps): 12 s on 4 vCPUs (AMD EPYC).", "Our DFT code, r²SCAN single point with band energies (5 atoms, 512 k-points, bands at 210 k-points): 18 s on 4 vCPUs (AMD EPYC).", "Our DFT code, r²SCAN single point with density of states (5 atoms, 243 k-points, 1,944-point k-mesh for the density of states): 13 s on 4 vCPUs (AMD EPYC).", "Our DFT code, r²SCAN+SOC single point with density of states (5 atoms, 243 k-points, 1,944-point k-mesh for the density of states): 13 s on 16 vCPUs (AMD EPYC).", "Together these used 12 vCPU-minutes."]}}